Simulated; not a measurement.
{"formula": "CaTiSiO5", "space_group": "C2/c", "property": "the elastic constants, and the bulk, shear and Young's moduli, in a hybrid", "method": {"name": "small strains in a hybrid, starting from the crystal as relaxed in r²SCAN0", "program": "dft", "run_in": "r²SCAN0", "as_run": ["The DFT code strained the relaxed crystal in r²SCAN0. Its stresses are corrected for a coarse k-mesh by runs of r²SCAN."], "by_quantity": ["bulk modulus: r²SCAN0, Hill's mean"], "in_general": "The crystal is strained slightly along each independent direction, in the hybrid that relaxed it and its own magnetic order. Each cell's atoms are relaxed on a coarse k-mesh, and r²SCAN's change of stress on a fine one corrects for that, except in a magnetic or correlated insulator, or where a strain nearly closes r²SCAN's gap. The moduli are Hill's means at 0 K. The DFT code relaxes the crystal and each strained cell's atoms, and gives the stresses. Our own scripts combine them and fit the constants."}, "notes": ["The DFT code strained the relaxed crystal in r²SCAN0. Its stresses are corrected for a coarse k-mesh by runs of r²SCAN."], "structure": {"cell": {"a": 6.543, "b": 8.651, "c": 6.995, "beta": 113.81}, "sites": [["Ca", "4e", 0, 0.3295, 0.25], ["Ti", "4a", 0, 0, 0], ["Si", "4e", 0, 0.681, 0.25], ["O", "4e", 0, 0.0696, 0.25], ["O", "8f", 0.1, 0.2121, 0.6164], ["O", "8f", 0.1859, 0.435, 0.9092]], "relaxed_in": "r²SCAN0", "starting_structure": "a calculated one from the Materials Project"}, "values": {"bulk_modulus_in_GPa": 146, "shear_modulus_in_GPa": 81, "Young's_modulus_in_GPa": 206}, "notes_on_the_results": {"notes": ["Elastic constants in GPa (atoms relaxed under strains of about 1%, x along a and y in the plane of a and b): C₁₁ = 221, C₁₂ = 85.3, C₁₃ = 70.1, C₂₂ = 357, C₂₃ = 97.8, C₃₃ = 277, C₄₄ = 57.8, C₅₅ = 113, C₆₆ = 78.4, C₁₅ = 50.9, C₂₅ = 8.7, C₃₅ = −19.3, C₄₆ = 27.0.", "A polycrystal, by Hill's mean: bulk modulus 146 GPa, shear modulus 81.4 GPa, Young's modulus 206 GPa, Poisson's ratio 0.26.", "Held at the hybrid's lattice and not its own, and with its atoms relaxed, r²SCAN gives a bulk modulus of 145 GPa and a shear modulus of 73.0 GPa."]}, "run_times": {"this_calculation": ["r²SCAN relaxation in a fixed cell for the elastic constants, 9 runs (16 atoms, 96 k-points): from 6 s (5 steps) to 51 s (6 steps) on 16 vCPUs, summing to 2.5 min.", "r²SCAN0 relaxation in a fixed cell for the elastic constants, 8 runs (16 atoms, 3×3×3 k-mesh): from 11 s to 39 s (both of those: 4 steps) on 16 vCPUs, summing to 3.1 min.", "r²SCAN single point for the elastic constants, 16 runs (16 atoms): from 7 s (3×3×3 k-mesh) to 24 s (96 k-points) on 4 vCPUs (Intel Xeon), summing to 3.9 min.", "Together these used 1.8 vCPU-hours."]}}